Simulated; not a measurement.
{"material": "amorphous Ta₀.₆Mg₀.₄O₁.₉ on GaN", "family": "amorphous insulators on GaN and silicon carbide", "design": {"channel": "GaN", "host": "Ta", "guest": "Mg", "share": 0.4, "nitrogen": 0}, "what": "one periodic stack of amorphous Ta₀.₆Mg₀.₄O₁.₉ and GaN(0001), with two interfaces", "formula": "Ga120Mg16Ta24H18N120O85", "method": "Quenched from the melt with the learned potential PET-MAD, and partly relaxed in r²SCAN with the channel's inner planes held. The barriers use this stack's line-up, HSE06 edges for the channel, and dielectric-dependent PBE0 edges for the vibrating glass. The channel is two mirrored halves, whose backs are capped with hydrogen and face each other across a gap.", "check_against_measurements": {"summary": "Barriers for holes were compared with 18 photoemission values from three groups, mostly of simple oxides on GaN. A change of insulator within one group's values was 0.63 eV off, against 1.03 eV for predicting no change, but among the metal oxides alone it was hardly better than predicting no change. Barriers for electrons failed the same check (1.6 eV off, no better than no change), and oxynitrides, the interface's own dipole and the other properties are unchecked.", "properties": {"barrier for holes": {"bar": "missed, with an error in a change of 0.63 eV, where 0.5 was allowed and predicting no change gives 1.03", "least_change_taken_as_resolved": "0.65 eV"}}, "failed": {"barrier for electrons": "an error in a change of 1.63 eV, against a bar of 0.50 and 1.60 for predicting no change"}}, "known_limit": "Against 12 measured cases on GaN and SiC, ten of this method's conduction edges were within about 0.8 eV, as often high as low. MgO's was about 3 eV too low, and that of an oxide of Al and Ti 1.5 eV too high. So a change in the barrier for electrons between insulators was no better than predicting none.", "caveats": ["By our own rule, a cell is partly crystallised if its cations' strongest Bragg peak is over half a perfect crystal's. Glassy ones have 0.15 to 0.4 of it, and some lie between.", "The hybrid's gaps of these glasses can miss those of real films by about 2 eV either way. Silica's is 9.9 eV against a measured 8.9 (Afanas'ev and Stesmans, 2000), and MgO's barriers on GaN are 2.3 eV for holes and 0.1 for electrons, against a measured 1.2 and 2.8 (Supardan and colleagues, 2019)."], "against_photoemission": "This very pair wasn't compared. In the check's Ta₂O₅ on GaN, the insulator's conduction edge over the channel's valence edge is 0.78 eV above one group's measured value, and the barrier for holes is 0.44 eV above one group's measured value. This design may miss by another amount.", "quench_ps": 14.7, "partly_crystallised": false, "strongest_bragg_peak_of_the_cations": 0.346, "barriers_ev": {"electrons": 2.368, "holes": 0.753}, "r2scan_gap_at_one_k_point_ev": 2.341, "largest_force_left_ev_angstrom": 0.085, "structure_from_learned_potential": {"lattice_angstrom": [[9.567, 5.524, 0.0], [-9.567, 5.524, 0.0], [0.0, 0.0, 47.523]], "sites_fractional": [["Ga", 0.0037, 0.5016, 0.5905], ["Ga", 0.1673, 0.8345, 0.5893], ["Ga", 0.9995, 0.9968, 0.5893], ["Ga", 0.1677, 0.3375, 0.5898], ["Ga", 0.3374, 0.6693, 0.5894], ["Ga", 0.3322, 0.1657, 0.5869], ["Ga", 0.4996, 0.4987, 0.5887], ["Ga", 0.6696, 0.8391, 0.592], ["Ga", 0.5006, 0.0066, 0.5884], ["Ga", 0.6639, 0.3284, 0.5918], ["Ga", 0.8345, 0.6653, 0.5922], ["Ga", 0.8338, 0.1664, 0.5886], ["N", 0.1687, 0.6679, 0.5767], ["N", 0.3308, 0.9993, 0.5751], ["N", 0.1636, 0.1684, 0.5766], ["N", 0.3346, 0.5021, 0.5761], ["N", 0.5033, 0.838, 0.5775], ["N", 0.5019, 0.332, 0.5761], ["N", 0.668, 0.6692, 0.5785], ["N", 0.8354, 0.9998, 0.5764], ["N", 0.6689, 0.1693, 0.576], ["N", 0.8328, 0.497, 0.5787], ["N", 0.9982, 0.8291, 0.5764], ["N", 0.0012, 0.3354, 0.577], ["Ga", 0.1669, 0.6669, 0.5356], ["Ga", 0.3327, 0.9994, 0.5347], ["Ga", 0.1655, 0.1669, 0.5354], ["Ga", 0.3334, 0.5002, 0.5353], ["Ga", 0.5011, 0.8339, 0.5359], ["Ga", 0.5011, 0.3333, 0.5352], ["Ga", 0.6676, 0.6678, 0.5365], ["Ga", 0.8333, 0.9994, 0.5355], ["Ga", 0.667, 0.1677, 0.5353], ["Ga", 0.833, 0.4995, 0.5366], ["Ga", 0.9995, 0.8323, 0.5356], ["Ga", 0.0004, 0.3339, 0.5356], ["N", 0.0, 0.5, 0.5223], ["N", 0.1667, 0.8333, 0.5223], ["N", 0.0, 0.0, 0.5223], ["N", 0.1667, 0.3333, 0.5223], ["N", 0.3333, 0.6667, 0.5223], ["N", 0.3333, 0.1667, 0.5223], ["N", 0.5, 0.5, 0.5223], ["N", 0.6667, 0.8333, 0.5223], ["N", 0.5, 0.0, 0.5223], ["N", 0.6667, 0.3333, 0.5223], ["N", 0.8333, 0.6667, 0.5223], ["N", 0.8333, 0.1667, 0.5223], ["Ga", 0.0, 0.5, 0.4811], ["Ga", 0.1667, 0.8333, 0.4811], ["Ga", 0.0, 0.0, 0.4811], ["Ga", 0.1667, 0.3333, 0.4811], ["Ga", 0.3333, 0.6667, 0.4811], ["Ga", 0.3333, 0.1667, 0.4811], ["Ga", 0.5, 0.5, 0.4811], ["Ga", 0.6667, 0.8333, 0.4811], ["Ga", 0.5, 0.0, 0.4811], ["Ga", 0.6667, 0.3333, 0.4811], ["Ga", 0.8333, 0.6667, 0.4811], ["Ga", 0.8333, 0.1667, 0.4811], ["N", 0.1667, 0.6667, 0.4676], ["N", 0.3333, 1.0, 0.4676], ["N", 0.1667, 0.1667, 0.4676], ["N", 0.3333, 0.5, 0.4676], ["N", 0.5, 0.8333, 0.4676], ["N", 0.5, 0.3333, 0.4676], ["N", 0.6667, 0.6667, 0.4676], ["N", 0.8333, 1.0, 0.4676], ["N", 0.6667, 0.1667, 0.4676], ["N", 0.8333, 0.5, 0.4676], ["N", 0.0, 0.8333, 0.4676], ["N", 1.0, 0.3333, 0.4676], ["Ga", 0.1667, 0.6667, 0.4265], ["Ga", 0.3333, 1.0, 0.4265], ["Ga", 0.1667, 0.1667, 0.4265], ["Ga", 0.3333, 0.5, 0.4265], ["Ga", 0.5, 0.8333, 0.4265], ["Ga", 0.5, 0.3333, 0.4265], ["Ga", 0.6667, 0.6667, 0.4265], ["Ga", 0.8333, 1.0, 0.4265], ["Ga", 0.6667, 0.1667, 0.4265], ["Ga", 0.8333, 0.5, 0.4265], ["Ga", 0.0, 0.8333, 0.4265], ["Ga", 1.0, 0.3333, 0.4265], ["N", 0.0, 0.5, 0.413], ["N", 0.1667, 0.8333, 0.413], ["N", 0.0, 0.0, 0.413], ["N", 0.1667, 0.3333, 0.413], ["N", 0.3333, 0.6667, 0.413], ["N", 0.3333, 0.1667, 0.413], ["N", 0.5, 0.5, 0.413], ["N", 0.6667, 0.8333, 0.413], ["N", 0.5, 0.0, 0.413], ["N", 0.6667, 0.3333, 0.413], ["N", 0.8333, 0.6667, 0.413], ["N", 0.8333, 0.1667, 0.413], ["Ga", 0.0, 0.5, 0.3718], ["Ga", 0.1667, 0.8333, 0.3718], ["Ga", 0.0, 0.0, 0.3718], ["Ga", 0.1667, 0.3333, 0.3718], ["Ga", 0.3333, 0.6667, 0.3718], ["Ga", 0.3333, 0.1667, 0.3718], ["Ga", 0.5, 0.5, 0.3718], ["Ga", 0.6667, 0.8333, 0.3718], ["Ga", 0.5, 0.0, 0.3718], ["Ga", 0.6667, 0.3333, 0.3718], ["Ga", 0.8333, 0.6667, 0.3718], ["Ga", 0.8333, 0.1667, 0.3718], ["N", 0.1667, 0.6667, 0.3583], ["N", 0.3333, 1.0, 0.3583], ["N", 0.1667, 0.1667, 0.3583], ["N", 0.3333, 0.5, 0.3583], ["N", 0.5, 0.8333, 0.3583], ["N", 0.5, 0.3333, 0.3583], ["N", 0.6667, 0.6667, 0.3583], ["N", 0.8333, 1.0, 0.3583], ["N", 0.6667, 0.1667, 0.3583], ["N", 0.8333, 0.5, 0.3583], ["N", 0.0, 0.8333, 0.3583], ["N", 1.0, 0.3333, 0.3583], ["H", 0.3333, 1.0, 0.3369], ["H", 0.1667, 0.1667, 0.3369], ["H", 0.3333, 0.5, 0.3369], ["H", 0.5, 0.8333, 0.3369], ["H", 0.6667, 0.6667, 0.3369], ["H", 0.6667, 0.1667, 0.3369], ["H", 0.8333, 0.5, 0.3369], ["H", 0.0, 0.8333, 0.3369], ["H", 1.0, 0.3333, 0.3369], ["Ga", 0.0014, 0.5047, 0.0023], ["Ga", 0.1736, 0.8391, 0.9987], ["Ga", 0.0012, 0.003, 0.0064], ["Ga", 0.1687, 0.3398, 0.9994], ["Ga", 0.3349, 0.6724, 0.996], ["Ga", 0.3389, 0.1701, 0.9985], ["Ga", 0.507, 0.5063, 0.9983], ["Ga", 0.6649, 0.8345, 0.0042], ["Ga", 0.5023, 0.0037, 0.9999], ["Ga", 0.6703, 0.3351, 0.002], ["Ga", 0.8315, 0.6698, 0.9996], ["Ga", 0.8378, 0.1692, 0.9971], ["N", 0.1716, 0.6732, 0.0131], ["N", 0.3358, 0.0055, 0.014], ["N", 0.1701, 0.1715, 0.0122], ["N", 0.3378, 0.5065, 0.0118], ["N", 0.496, 0.8347, 0.0135], ["N", 0.5013, 0.3359, 0.0133], ["N", 0.6688, 0.6686, 0.0149], ["N", 0.8353, 0.0037, 0.0145], ["N", 0.6724, 0.1675, 0.013], ["N", 0.8362, 0.5075, 0.0144], ["N", 0.0021, 0.8351, 0.0124], ["N", 0.0009, 0.3345, 0.0135], ["Ga", 0.1688, 0.6682, 0.0541], ["Ga", 0.3338, 0.0009, 0.0544], ["Ga", 0.1695, 0.1694, 0.0548], ["Ga", 0.3349, 0.5023, 0.0534], ["Ga", 0.4973, 0.8327, 0.0545], ["Ga", 0.4999, 0.3339, 0.0542], ["Ga", 0.6666, 0.6655, 0.0552], ["Ga", 0.8327, 0.0014, 0.0556], ["Ga", 0.6677, 0.1663, 0.0542], ["Ga", 0.8339, 0.5012, 0.055], ["Ga", 0.0004, 0.8315, 0.0548], ["Ga", 0.9997, 0.3326, 0.0543], ["N", 0.0, 0.5, 0.0681], ["N", 0.1667, 0.8333, 0.0681], ["N", 0.0, 0.0, 0.0681], ["N", 0.1667, 0.3333, 0.0681], ["N", 0.3333, 0.6667, 0.0681], ["N", 0.3333, 0.1667, 0.0681], ["N", 0.5, 0.5, 0.0681], ["N", 0.6667, 0.8333, 0.0681], ["N", 0.5, 0.0, 0.0681], ["N", 0.6667, 0.3333, 0.0681], ["N", 0.8333, 0.6667, 0.0681], ["N", 0.8333, 0.1667, 0.0681], ["Ga", 0.0, 0.5, 0.1093], ["Ga", 0.1667, 0.8333, 0.1093], ["Ga", 0.0, 0.0, 0.1093], ["Ga", 0.1667, 0.3333, 0.1093], ["Ga", 0.3333, 0.6667, 0.1093], ["Ga", 0.3333, 0.1667, 0.1093], ["Ga", 0.5, 0.5, 0.1093], ["Ga", 0.6667, 0.8333, 0.1093], ["Ga", 0.5, 0.0, 0.1093], ["Ga", 0.6667, 0.3333, 0.1093], ["Ga", 0.8333, 0.6667, 0.1093], ["Ga", 0.8333, 0.1667, 0.1093], ["N", 0.1667, 0.6667, 0.1228], ["N", 0.3333, 1.0, 0.1228], ["N", 0.1667, 0.1667, 0.1228], ["N", 0.3333, 0.5, 0.1228], ["N", 0.5, 0.8333, 0.1228], ["N", 0.5, 0.3333, 0.1228], ["N", 0.6667, 0.6667, 0.1228], ["N", 0.8333, 1.0, 0.1228], ["N", 0.6667, 0.1667, 0.1228], ["N", 0.8333, 0.5, 0.1228], ["N", 0.0, 0.8333, 0.1228], ["N", 1.0, 0.3333, 0.1228], ["Ga", 0.1667, 0.6667, 0.164], ["Ga", 0.3333, 1.0, 0.164], ["Ga", 0.1667, 0.1667, 0.164], ["Ga", 0.3333, 0.5, 0.164], ["Ga", 0.5, 0.8333, 0.164], ["Ga", 0.5, 0.3333, 0.164], ["Ga", 0.6667, 0.6667, 0.164], ["Ga", 0.8333, 1.0, 0.164], ["Ga", 0.6667, 0.1667, 0.164], ["Ga", 0.8333, 0.5, 0.164], ["Ga", 0.0, 0.8333, 0.164], ["Ga", 1.0, 0.3333, 0.164], ["N", 0.0, 0.5, 0.1774], ["N", 0.1667, 0.8333, 0.1774], ["N", 0.0, 0.0, 0.1774], ["N", 0.1667, 0.3333, 0.1774], ["N", 0.3333, 0.6667, 0.1774], ["N", 0.3333, 0.1667, 0.1774], ["N", 0.5, 0.5, 0.1774], ["N", 0.6667, 0.8333, 0.1774], ["N", 0.5, 0.0, 0.1774], ["N", 0.6667, 0.3333, 0.1774], ["N", 0.8333, 0.6667, 0.1774], ["N", 0.8333, 0.1667, 0.1774], ["Ga", 0.0, 0.5, 0.2186], ["Ga", 0.1667, 0.8333, 0.2186], ["Ga", 0.0, 0.0, 0.2186], ["Ga", 0.1667, 0.3333, 0.2186], ["Ga", 0.3333, 0.6667, 0.2186], ["Ga", 0.3333, 0.1667, 0.2186], ["Ga", 0.5, 0.5, 0.2186], ["Ga", 0.6667, 0.8333, 0.2186], ["Ga", 0.5, 0.0, 0.2186], ["Ga", 0.6667, 0.3333, 0.2186], ["Ga", 0.8333, 0.6667, 0.2186], ["Ga", 0.8333, 0.1667, 0.2186], ["N", 0.1667, 0.6667, 0.2321], ["N", 0.3333, 1.0, 0.2321], ["N", 0.1667, 0.1667, 0.2321], ["N", 0.3333, 0.5, 0.2321], ["N", 0.5, 0.8333, 0.2321], ["N", 0.5, 0.3333, 0.2321], ["N", 0.6667, 0.6667, 0.2321], ["N", 0.8333, 1.0, 0.2321], ["N", 0.6667, 0.1667, 0.2321], ["N", 0.8333, 0.5, 0.2321], ["N", 0.0, 0.8333, 0.2321], ["N", 1.0, 0.3333, 0.2321], ["H", 0.3333, 1.0, 0.2535], ["H", 0.1667, 0.1667, 0.2535], ["H", 0.3333, 0.5, 0.2535], ["H", 0.5, 0.8333, 0.2535], ["H", 0.6667, 0.6667, 0.2535], ["H", 0.6667, 0.1667, 0.2535], ["H", 0.8333, 0.5, 0.2535], ["H", 0.0, 0.8333, 0.2535], ["H", 1.0, 0.3333, 0.2535], ["O", 0.4866, 0.1215, 0.9079], ["Ta", 0.7276, 0.7784, 0.9363], ["Ta", 0.7566, 0.0345, 0.6571], ["O", 0.999, 0.8298, 0.7495], ["Mg", 0.5796, 0.4681, 0.7562], ["O", 0.5342, 0.3721, 0.9205], ["O", 0.8931, 0.7439, 0.8107], ["O", 0.5051, 0.4444, 0.7202], ["O", 0.8999, 0.4148, 0.7331], ["O", 0.1756, 0.8447, 0.6285], ["O", 0.629, 0.4026, 0.8676], ["O", 0.3157, 0.6656, 0.956], ["O", 0.8649, 0.1501, 0.9602], ["Mg", 0.9563, 0.456, 0.8882], ["Mg", 0.0113, 0.6715, 0.6525], ["O", 0.8549, 0.0818, 0.7309], ["Ta", 0.3307, 0.3178, 0.6494], ["O", 0.3417, 0.1701, 0.9592], ["Ta", 0.8507, 0.7857, 0.7765], ["Ta", 0.1914, 0.5327, 0.6527], ["O", 0.7049, 0.6901, 0.856], ["Ta", 0.1338, 0.4805, 0.9394], ["O", 0.7419, 0.0914, 0.9024], ["O", 0.699, 0.6309, 0.9103], ["O", 0.955, 0.7371, 0.8935], ["O", 0.6566, 0.6354, 0.674], ["O", 0.3434, 0.1561, 0.8573], ["Ta", 0.386, 0.709, 0.9135], ["O", 0.4388, 0.6769, 0.7133], ["O", 0.2023, 0.4255, 0.8068], ["Mg", 0.9903, 0.1122, 0.7003], ["Mg", 0.3622, 0.3697, 0.9376], ["Mg", 0.0233, 0.4225, 0.7725], ["O", 0.5773, 0.7823, 0.9143], ["O", 0.3415, 0.6769, 0.6287], ["O", 0.7051, 0.3616, 0.9645], ["O", 0.482, 0.0334, 0.6257], ["O", 0.9134, 0.5815, 0.8495], ["O", 0.472, 0.3037, 0.6692], ["Ta", 0.8931, 0.1335, 0.9207], ["Ta", 0.3491, 0.5793, 0.7851], ["Mg", 0.8058, 0.7954, 0.6519], ["O", 0.617, 0.9231, 0.8321], ["O", 0.195, 0.8742, 0.961], ["O", 0.1124, 0.1026, 0.8348], ["Ta", 0.1845, 0.1988, 0.8687], ["Ta", 0.4743, 0.2525, 0.8869], ["Mg", 0.2125, 0.8663, 0.7049], ["O", 0.7696, 0.6063, 0.7582], ["O", 0.9618, 0.2313, 0.7835], ["O", 0.4849, 0.0101, 0.9619], ["O", 0.6668, 0.067, 0.7768], ["O", 0.8718, 0.5134, 0.6763], ["O", 0.0039, 0.9634, 0.6278], ["O", 0.3753, 0.6779, 0.8728], ["O", 0.4687, 0.5243, 0.7743], ["Ta", 0.0497, 0.6957, 0.8187], ["Ta", 0.7771, 0.5965, 0.8738], ["O", 0.0673, 0.4371, 0.8597], ["O", 0.7188, 0.8473, 0.775], ["Ta", 0.4954, 0.5661, 0.6965], ["O", 0.0559, 0.8445, 0.6774], ["O", 0.2562, 0.161, 0.7846], ["O", 0.3379, 0.0158, 0.6713], ["O", 0.301, 0.1568, 0.6257], ["Ta", 0.1575, 0.0347, 0.7556], ["O", 0.4743, 0.4536, 0.6262], ["Mg", 0.2269, 0.5979, 0.7177], ["Ta", 0.8322, 0.0574, 0.7678], ["Ta", 0.2421, 0.5303, 0.8455], ["Mg", 0.1195, 0.2127, 0.8017], ["O", 0.3986, 0.7826, 0.7784], ["O", 0.644, 0.3107, 0.6312], ["O", 0.3422, 0.8551, 0.9126], ["O", 0.9779, 0.004, 0.7785], ["O", 0.533, 0.5103, 0.9604], ["O", 0.8386, 0.6551, 0.6311], ["Ta", 0.1521, 0.9907, 0.652], ["Ta", 0.1446, 0.8025, 0.8928], ["O", 0.877, 0.1988, 0.6813], ["O", 0.2105, 0.5167, 0.7553], ["O", 0.1932, 0.6491, 0.8232], ["O", 0.99, 0.3425, 0.9168], ["O", 0.0451, 0.5228, 0.6301], ["O", 0.5799, 0.0033, 0.6692], ["Mg", 0.2633, 0.0401, 0.8218], ["O", 0.1323, 0.6188, 0.9078], ["O", 0.0831, 0.4483, 0.6872], ["O", 0.4298, 0.6405, 0.8222], ["O", 0.6591, 0.8276, 0.9665], ["O", 0.3087, 0.2516, 0.9019], ["O", 0.1651, 0.8326, 0.8541], ["O", 0.0285, 0.1534, 0.8905], ["O", 0.0225, 0.509, 0.9643], ["Mg", 0.9546, 0.6198, 0.7455], ["O", 0.1472, 0.7075, 0.73], ["O", 0.2796, 0.382, 0.8562], ["O", 0.9957, 0.5792, 0.7856], ["O", 0.3028, 0.5082, 0.9165], ["O", 0.1313, 0.1271, 0.7272], ["O", 0.1667, 0.1577, 0.6691], ["Mg", 0.6937, 0.488, 0.6552], ["O", 0.695, 0.869, 0.6307], ["Ta", 0.5278, 0.9424, 0.802], ["Ta", 0.8761, 0.3665, 0.6954], ["Mg", 0.3628, 0.8569, 0.6479], ["O", 0.4334, 0.0275, 0.8123], ["O", 0.8501, 0.9551, 0.6762], ["Mg", 0.2456, 0.8159, 0.7641], ["O", 0.8102, 0.675, 0.9598], ["O", 0.1609, 0.8636, 0.7969], ["O", 0.2828, 0.9827, 0.7401], ["O", 0.183, 0.3588, 0.9603], ["O", 0.3288, 0.469, 0.6732], ["O", 0.8779, 0.9438, 0.9263], ["O", 0.6732, 0.2562, 0.6867], ["Mg", 0.569, 0.7507, 0.851], ["Ta", 0.3474, 0.0155, 0.9399], ["O", 0.8246, 0.1571, 0.6267], ["Ta", 0.533, 0.1609, 0.659], ["Ta", 0.7033, 0.4844, 0.9385], ["O", 0.2291, 0.7018, 0.6729], ["O", 0.1899, 0.3695, 0.6292], ["O", 0.8125, 0.4758, 0.9091], ["O", 0.1986, 0.9736, 0.9091]]}, "structure_after_r2scan": {"lattice_angstrom": [[9.567, 5.524, 0.0], [-9.567, 5.524, 0.0], [0.0, 0.0, 47.523]], "sites_fractional": [["Ga", 0.0036, 0.5014, 0.5907], ["Ga", 0.1669, 0.8349, 0.5893], ["Ga", 0.999, 0.9969, 0.5896], ["Ga", 0.1674, 0.3376, 0.5901], ["Ga", 0.3371, 0.6691, 0.5902], ["Ga", 0.3321, 0.1656, 0.5872], ["Ga", 0.4992, 0.4984, 0.5892], ["Ga", 0.6693, 0.8389, 0.5924], ["Ga", 0.5001, 0.0064, 0.5883], ["Ga", 0.6633, 0.3285, 0.5918], ["Ga", 0.8334, 0.6662, 0.5921], ["Ga", 0.8329, 0.1659, 0.5889], ["N", 0.1687, 0.668, 0.5769], ["N", 0.3303, 0.9995, 0.575], ["N", 0.1636, 0.1687, 0.5767], ["N", 0.3345, 0.5025, 0.5763], ["N", 0.5028, 0.8376, 0.5776], ["N", 0.5012, 0.332, 0.576], ["N", 0.6669, 0.669, 0.5784], ["N", 0.8349, 0.9998, 0.5765], ["N", 0.6684, 0.1694, 0.5759], ["N", 0.833, 0.4975, 0.5788], ["N", 0.9979, 0.8297, 0.5763], ["N", 0.0007, 0.3351, 0.5771], ["Ga", 0.167, 0.6669, 0.5359], ["Ga", 0.3326, 0.9995, 0.5348], ["Ga", 0.1655, 0.167, 0.5356], ["Ga", 0.3335, 0.5004, 0.5356], ["Ga", 0.5009, 0.8338, 0.5362], ["Ga", 0.5009, 0.3334, 0.5354], ["Ga", 0.6674, 0.6678, 0.5366], ["Ga", 0.8333, 0.9994, 0.5358], ["Ga", 0.6669, 0.1677, 0.5354], ["Ga", 0.8331, 0.4996, 0.5368], ["Ga", 0.9994, 0.8324, 0.5357], ["Ga", 0.0003, 0.3338, 0.5359], ["N", 0.0, 0.5, 0.5223], ["N", 0.1667, 0.8333, 0.5223], ["N", 0.0, 0.0, 0.5223], ["N", 0.1667, 0.3333, 0.5223], ["N", 0.3333, 0.6667, 0.5223], ["N", 0.3333, 0.1667, 0.5223], ["N", 0.5, 0.5, 0.5223], ["N", 0.6667, 0.8333, 0.5223], ["N", 0.5, 0.0, 0.5223], ["N", 0.6667, 0.3333, 0.5223], ["N", 0.8333, 0.6667, 0.5223], ["N", 0.8333, 0.1667, 0.5223], ["Ga", 0.0, 0.5, 0.4811], ["Ga", 0.1667, 0.8333, 0.4811], ["Ga", 0.0, 0.0, 0.4811], ["Ga", 0.1667, 0.3333, 0.4811], ["Ga", 0.3333, 0.6667, 0.4811], ["Ga", 0.3333, 0.1667, 0.4811], ["Ga", 0.5, 0.5, 0.4811], ["Ga", 0.6667, 0.8333, 0.4811], ["Ga", 0.5, 0.0, 0.4811], ["Ga", 0.6667, 0.3333, 0.4811], ["Ga", 0.8333, 0.6667, 0.4811], ["Ga", 0.8333, 0.1667, 0.4811], ["N", 0.1667, 0.6667, 0.4676], ["N", 0.3333, 1.0, 0.4676], ["N", 0.1667, 0.1667, 0.4676], ["N", 0.3333, 0.5, 0.4676], ["N", 0.5, 0.8333, 0.4676], ["N", 0.5, 0.3333, 0.4676], ["N", 0.6667, 0.6667, 0.4676], ["N", 0.8333, 1.0, 0.4676], ["N", 0.6667, 0.1667, 0.4676], ["N", 0.8333, 0.5, 0.4676], ["N", 0.0, 0.8333, 0.4676], ["N", 1.0, 0.3333, 0.4676], ["Ga", 0.1667, 0.6667, 0.4265], ["Ga", 0.3333, 1.0, 0.4265], ["Ga", 0.1667, 0.1667, 0.4265], ["Ga", 0.3333, 0.5, 0.4265], ["Ga", 0.5, 0.8333, 0.4265], ["Ga", 0.5, 0.3333, 0.4265], ["Ga", 0.6667, 0.6667, 0.4265], ["Ga", 0.8333, 1.0, 0.4265], ["Ga", 0.6667, 0.1667, 0.4265], ["Ga", 0.8333, 0.5, 0.4265], ["Ga", 0.0, 0.8333, 0.4265], ["Ga", 1.0, 0.3333, 0.4265], ["N", 0.0, 0.5, 0.413], ["N", 0.1667, 0.8333, 0.413], ["N", 0.0, 0.0, 0.413], ["N", 0.1667, 0.3333, 0.413], ["N", 0.3333, 0.6667, 0.413], ["N", 0.3333, 0.1667, 0.413], ["N", 0.5, 0.5, 0.413], ["N", 0.6667, 0.8333, 0.413], ["N", 0.5, 0.0, 0.413], ["N", 0.6667, 0.3333, 0.413], ["N", 0.8333, 0.6667, 0.413], ["N", 0.8333, 0.1667, 0.413], ["Ga", 0.0, 0.5, 0.3718], ["Ga", 0.1667, 0.8333, 0.3718], ["Ga", 0.0, 0.0, 0.3718], ["Ga", 0.1667, 0.3333, 0.3718], ["Ga", 0.3333, 0.6667, 0.3718], ["Ga", 0.3333, 0.1667, 0.3718], ["Ga", 0.5, 0.5, 0.3718], ["Ga", 0.6667, 0.8333, 0.3718], ["Ga", 0.5, 0.0, 0.3718], ["Ga", 0.6667, 0.3333, 0.3718], ["Ga", 0.8333, 0.6667, 0.3718], ["Ga", 0.8333, 0.1667, 0.3718], ["N", 0.1667, 0.6667, 0.3583], ["N", 0.3333, 1.0, 0.3583], ["N", 0.1667, 0.1667, 0.3583], ["N", 0.3333, 0.5, 0.3583], ["N", 0.5, 0.8333, 0.3583], ["N", 0.5, 0.3333, 0.3583], ["N", 0.6667, 0.6667, 0.3583], ["N", 0.8333, 1.0, 0.3583], ["N", 0.6667, 0.1667, 0.3583], ["N", 0.8333, 0.5, 0.3583], ["N", 0.0, 0.8333, 0.3583], ["N", 1.0, 0.3333, 0.3583], ["H", 0.3333, 1.0, 0.3369], ["H", 0.1667, 0.1667, 0.3369], ["H", 0.3333, 0.5, 0.3369], ["H", 0.5, 0.8333, 0.3369], ["H", 0.6667, 0.6667, 0.3369], ["H", 0.6667, 0.1667, 0.3369], ["H", 0.8333, 0.5, 0.3369], ["H", 0.0, 0.8333, 0.3369], ["H", 1.0, 0.3333, 0.3369], ["Ga", 0.9996, 0.5002, 0.0026], ["Ga", 0.1705, 0.8349, 0.9989], ["Ga", 0.9988, 0.9999, 0.0059], ["Ga", 0.1666, 0.3349, 0.0001], ["Ga", 0.3324, 0.6678, 0.9964], ["Ga", 0.3361, 0.1655, 0.9986], ["Ga", 0.5043, 0.5021, 0.9985], ["Ga", 0.6621, 0.8302, 0.0041], ["Ga", 0.4995, 1.0, 0.9999], ["Ga", 0.668, 0.3312, 0.0022], ["Ga", 0.8286, 0.6649, 0.9995], ["Ga", 0.836, 0.1652, 0.998], ["N", 0.1694, 0.6694, 0.0132], ["N", 0.3333, 0.0015, 0.0141], ["N", 0.1682, 0.1672, 0.0127], ["N", 0.3359, 0.5029, 0.0122], ["N", 0.4939, 0.8315, 0.0136], ["N", 0.4991, 0.3318, 0.0134], ["N", 0.6667, 0.6645, 0.015], ["N", 0.8324, 0.9988, 0.0146], ["N", 0.67, 0.1636, 0.0132], ["N", 0.8343, 0.5035, 0.0143], ["N", 0.9992, 0.8315, 0.0123], ["N", 0.9993, 0.3305, 0.0141], ["Ga", 0.1686, 0.6678, 0.0541], ["Ga", 0.3336, 0.0006, 0.0544], ["Ga", 0.169, 0.1686, 0.0548], ["Ga", 0.3347, 0.5019, 0.0535], ["Ga", 0.497, 0.8325, 0.0544], ["Ga", 0.4994, 0.3334, 0.0542], ["Ga", 0.6663, 0.665, 0.0551], ["Ga", 0.8324, 0.0007, 0.0556], ["Ga", 0.6672, 0.1656, 0.0543], ["Ga", 0.8335, 0.5009, 0.055], ["Ga", 1.0, 0.8312, 0.0546], ["Ga", 0.9996, 0.3323, 0.0546], ["N", 0.0, 0.5, 0.0681], ["N", 0.1667, 0.8333, 0.0681], ["N", 0.0, 0.0, 0.0681], ["N", 0.1667, 0.3333, 0.0681], ["N", 0.3333, 0.6667, 0.0681], ["N", 0.3333, 0.1667, 0.0681], ["N", 0.5, 0.5, 0.0681], ["N", 0.6667, 0.8333, 0.0681], ["N", 0.5, 0.0, 0.0681], ["N", 0.6667, 0.3333, 0.0681], ["N", 0.8333, 0.6667, 0.0681], ["N", 0.8333, 0.1667, 0.0681], ["Ga", 0.0, 0.5, 0.1093], ["Ga", 0.1667, 0.8333, 0.1093], ["Ga", 0.0, 0.0, 0.1093], ["Ga", 0.1667, 0.3333, 0.1093], ["Ga", 0.3333, 0.6667, 0.1093], ["Ga", 0.3333, 0.1667, 0.1093], ["Ga", 0.5, 0.5, 0.1093], ["Ga", 0.6667, 0.8333, 0.1093], ["Ga", 0.5, 0.0, 0.1093], ["Ga", 0.6667, 0.3333, 0.1093], ["Ga", 0.8333, 0.6667, 0.1093], ["Ga", 0.8333, 0.1667, 0.1093], ["N", 0.1667, 0.6667, 0.1228], ["N", 0.3333, 1.0, 0.1228], ["N", 0.1667, 0.1667, 0.1228], ["N", 0.3333, 0.5, 0.1228], ["N", 0.5, 0.8333, 0.1228], ["N", 0.5, 0.3333, 0.1228], ["N", 0.6667, 0.6667, 0.1228], ["N", 0.8333, 1.0, 0.1228], ["N", 0.6667, 0.1667, 0.1228], ["N", 0.8333, 0.5, 0.1228], ["N", 0.0, 0.8333, 0.1228], ["N", 1.0, 0.3333, 0.1228], ["Ga", 0.1667, 0.6667, 0.164], ["Ga", 0.3333, 1.0, 0.164], ["Ga", 0.1667, 0.1667, 0.164], ["Ga", 0.3333, 0.5, 0.164], ["Ga", 0.5, 0.8333, 0.164], ["Ga", 0.5, 0.3333, 0.164], ["Ga", 0.6667, 0.6667, 0.164], ["Ga", 0.8333, 1.0, 0.164], ["Ga", 0.6667, 0.1667, 0.164], ["Ga", 0.8333, 0.5, 0.164], ["Ga", 0.0, 0.8333, 0.164], ["Ga", 1.0, 0.3333, 0.164], ["N", 0.0, 0.5, 0.1774], ["N", 0.1667, 0.8333, 0.1774], ["N", 0.0, 0.0, 0.1774], ["N", 0.1667, 0.3333, 0.1774], ["N", 0.3333, 0.6667, 0.1774], ["N", 0.3333, 0.1667, 0.1774], ["N", 0.5, 0.5, 0.1774], ["N", 0.6667, 0.8333, 0.1774], ["N", 0.5, 0.0, 0.1774], ["N", 0.6667, 0.3333, 0.1774], ["N", 0.8333, 0.6667, 0.1774], ["N", 0.8333, 0.1667, 0.1774], ["Ga", 0.0, 0.5, 0.2186], ["Ga", 0.1667, 0.8333, 0.2186], ["Ga", 0.0, 0.0, 0.2186], ["Ga", 0.1667, 0.3333, 0.2186], ["Ga", 0.3333, 0.6667, 0.2186], ["Ga", 0.3333, 0.1667, 0.2186], ["Ga", 0.5, 0.5, 0.2186], ["Ga", 0.6667, 0.8333, 0.2186], ["Ga", 0.5, 0.0, 0.2186], ["Ga", 0.6667, 0.3333, 0.2186], ["Ga", 0.8333, 0.6667, 0.2186], ["Ga", 0.8333, 0.1667, 0.2186], ["N", 0.1667, 0.6667, 0.2321], ["N", 0.3333, 1.0, 0.2321], ["N", 0.1667, 0.1667, 0.2321], ["N", 0.3333, 0.5, 0.2321], ["N", 0.5, 0.8333, 0.2321], ["N", 0.5, 0.3333, 0.2321], ["N", 0.6667, 0.6667, 0.2321], ["N", 0.8333, 1.0, 0.2321], ["N", 0.6667, 0.1667, 0.2321], ["N", 0.8333, 0.5, 0.2321], ["N", 0.0, 0.8333, 0.2321], ["N", 1.0, 0.3333, 0.2321], ["H", 0.3333, 1.0, 0.2535], ["H", 0.1667, 0.1667, 0.2535], ["H", 0.3333, 0.5, 0.2535], ["H", 0.5, 0.8333, 0.2535], ["H", 0.6667, 0.6667, 0.2535], ["H", 0.6667, 0.1667, 0.2535], ["H", 0.8333, 0.5, 0.2535], ["H", 0.0, 0.8333, 0.2535], ["H", 1.0, 0.3333, 0.2535], ["O", 0.4746, 0.107, 0.9077], ["Ta", 0.7167, 0.7618, 0.9367], ["Ta", 0.7524, 0.0333, 0.6573], ["O", 0.9989, 0.8307, 0.7502], ["Mg", 0.5762, 0.4669, 0.7575], ["O", 0.5208, 0.3555, 0.9211], ["O", 0.8991, 0.7554, 0.8106], ["O", 0.494, 0.4399, 0.7218], ["O", 0.8745, 0.4158, 0.7299], ["O", 0.1722, 0.8445, 0.6283], ["O", 0.6107, 0.3922, 0.8673], ["O", 0.3087, 0.6517, 0.9569], ["O", 0.8656, 0.1396, 0.9616], ["Mg", 0.9437, 0.4369, 0.8905], ["Mg", 0.0068, 0.6705, 0.6515], ["O", 0.8588, 0.0983, 0.7323], ["Ta", 0.3279, 0.3186, 0.6495], ["O", 0.3325, 0.1581, 0.9594], ["Ta", 0.8487, 0.7915, 0.7766], ["Ta", 0.1892, 0.5342, 0.6536], ["O", 0.6965, 0.6859, 0.8571], ["Ta", 0.1261, 0.4632, 0.9401], ["O", 0.7269, 0.0712, 0.9056], ["O", 0.6875, 0.6148, 0.9107], ["O", 0.9436, 0.7138, 0.894], ["O", 0.6514, 0.6344, 0.6755], ["O", 0.3291, 0.1387, 0.8576], ["Ta", 0.3782, 0.6954, 0.9148], ["O", 0.4235, 0.6671, 0.7148], ["O", 0.2121, 0.415, 0.8087], ["Mg", 0.9829, 0.114, 0.7007], ["Mg", 0.3527, 0.3556, 0.9379], ["Mg", 0.0488, 0.4396, 0.7887], ["O", 0.5694, 0.7681, 0.9139], ["O", 0.3404, 0.6773, 0.6294], ["O", 0.6964, 0.3495, 0.9647], ["O", 0.4771, 0.0313, 0.6254], ["O", 0.8907, 0.5727, 0.8471], ["O", 0.469, 0.305, 0.6696], ["Ta", 0.8828, 0.115, 0.9219], ["Ta", 0.3544, 0.5876, 0.7875], ["Mg", 0.8006, 0.7934, 0.6532], ["O", 0.6061, 0.9241, 0.8344], ["O", 0.1864, 0.8623, 0.9611], ["O", 0.1075, 0.0939, 0.8337], ["Ta", 0.1674, 0.1759, 0.8692], ["Ta", 0.4604, 0.2385, 0.887], ["Mg", 0.2034, 0.8481, 0.7042], ["O", 0.7644, 0.613, 0.7586], ["O", 0.9621, 0.236, 0.7876], ["O", 0.4773, 0.0021, 0.9621], ["O", 0.6712, 0.0802, 0.7787], ["O", 0.8638, 0.5108, 0.6737], ["O", 0.0024, 0.9653, 0.6279], ["O", 0.3572, 0.6643, 0.8743], ["O", 0.4786, 0.5419, 0.7752], ["Ta", 0.0395, 0.6881, 0.8189], ["Ta", 0.7632, 0.5836, 0.8732], ["O", 0.054, 0.4387, 0.86], ["O", 0.7209, 0.8604, 0.7768], ["Ta", 0.4894, 0.564, 0.698], ["O", 0.0508, 0.8423, 0.6773], ["O", 0.2563, 0.1552, 0.7832], ["O", 0.3329, 0.0144, 0.671], ["O", 0.3015, 0.1577, 0.6259], ["Ta", 0.1553, 0.0325, 0.7536], ["O", 0.4774, 0.4559, 0.6268], ["Mg", 0.211, 0.578, 0.7216], ["Ta", 0.8353, 0.0698, 0.7691], ["Ta", 0.2308, 0.5172, 0.8466], ["Mg", 0.1199, 0.2063, 0.8008], ["O", 0.4017, 0.7898, 0.7807], ["O", 0.6389, 0.3105, 0.6308], ["O", 0.3315, 0.8394, 0.9144], ["O", 0.9806, 0.0111, 0.7773], ["O", 0.5257, 0.4996, 0.9605], ["O", 0.8335, 0.6567, 0.631], ["Ta", 0.1489, 0.9895, 0.6524], ["Ta", 0.1336, 0.7801, 0.8945], ["O", 0.8728, 0.1975, 0.6808], ["O", 0.2045, 0.5196, 0.7606], ["O", 0.1705, 0.6125, 0.818], ["O", 0.9839, 0.3236, 0.9172], ["O", 0.0438, 0.5211, 0.6301], ["O", 0.5739, 0.9998, 0.6688], ["Mg", 0.2652, 0.0473, 0.8189], ["O", 0.1208, 0.5999, 0.9105], ["O", 0.0808, 0.4493, 0.6879], ["O", 0.4231, 0.6365, 0.8254], ["O", 0.6446, 0.8088, 0.9668], ["O", 0.2945, 0.235, 0.9022], ["O", 0.1551, 0.79, 0.8558], ["O", 0.0077, 0.1243, 0.8903], ["O", 0.0149, 0.4911, 0.965], ["Mg", 0.9435, 0.608, 0.7468], ["O", 0.1379, 0.6965, 0.7314], ["O", 0.2513, 0.3634, 0.8597], ["O", 0.9713, 0.5683, 0.7867], ["O", 0.2973, 0.495, 0.9178], ["O", 0.1297, 0.127, 0.7256], ["O", 0.1664, 0.1583, 0.669], ["Mg", 0.6837, 0.4876, 0.6543], ["O", 0.6935, 0.8667, 0.6309], ["Ta", 0.5306, 0.953, 0.8031], ["Ta", 0.8668, 0.3666, 0.6936], ["Mg", 0.3613, 0.8568, 0.6481], ["O", 0.4389, 0.0422, 0.8124], ["O", 0.8443, 0.9536, 0.6771], ["Mg", 0.2428, 0.811, 0.7643], ["O", 0.8016, 0.661, 0.96], ["O", 0.1644, 0.8557, 0.7986], ["O", 0.276, 0.973, 0.7389], ["O", 0.1783, 0.344, 0.9612], ["O", 0.327, 0.4686, 0.6735], ["O", 0.8707, 0.928, 0.9289], ["O", 0.6652, 0.2512, 0.6859], ["Mg", 0.5627, 0.7526, 0.8535], ["Ta", 0.3387, 0.0043, 0.9398], ["O", 0.8191, 0.1557, 0.6268], ["Ta", 0.5263, 0.1595, 0.6584], ["Ta", 0.6915, 0.4689, 0.9383], ["O", 0.2207, 0.704, 0.6725], ["O", 0.1899, 0.3709, 0.6293], ["O", 0.7958, 0.4547, 0.9087], ["O", 0.1877, 0.9564, 0.9087]]}, "definitions": "The barrier for holes is the channel's valence edge less the insulator's, and that for electrons is the insulator's conduction edge less the channel's. By our own rule, the glass's valence edge passes over one filled level for every 20 anions, which in oxides usually puts it 0.2 to 0.7 eV under the highest, and with nitrogen can put it further. Its conduction edge passes over up to as many empty levels that are spread over fewer than ten atoms.", "run_times": ["r²SCAN and HSE06 on the channel's crystal (4 atoms): 11 s on 16 vCPUs (Intel Xeon).", "melt, quench and vibrations of the glass with PET-MAD, 6 runs (107 atoms): 2,184 to 2,443 s each on 4 vCPUs (AMD EPYC).", "r²SCAN relaxation of the glass in the DFT code, 6 runs (107 atoms): 145 to 549 s each on 16 vCPUs (AMD EPYC, Intel Xeon).", "levels of the glass in the DFT code, once with HSE06 and twice with dielectric-dependent PBE0, 6 runs (107 atoms): 219 to 254 s each on 16 vCPUs (AMD EPYC).", "melt and quench of the insulator on the channel with PET-MAD, 10 runs (293 atoms): 754 to 2,366 s each on 16 vCPUs (AMD EPYC, Intel Xeon).", "r²SCAN relaxation of the stack in the DFT code, 10 runs (383 atoms): 491 to 1,265 s each on 16 vCPUs (AMD EPYC, Intel Xeon)."]}